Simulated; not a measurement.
{"material": "amorphous Si₇₀H₁₆N₁₄ at 2.475 g/cm³", "family": "covalent amorphous films", "design": {"base": "Si", "second": "N", "second_percent": 14, "third": "H", "third_percent": 16, "fourth": null, "fourth_percent": 0, "packing": 104}, "nominal_atomic_percent": {"H": 16.0, "N": 14.0, "Si": 70.0}, "method": "One cell of this glass, which learned potentials quenched from the melt and DFT then relaxed. One cell's values scatter about the glass's. Springs hindered gas molecules from forming while it was hot, and where there is Si they also hinder any O from bonding to C or H. The density is an input. So fast a quench leaves far more dangling bonds than a real film has, and the composition may really crystallise or unmix. VASP then calculated the cells in r²SCAN+rVV10 at one k-point, without spin. A cell counts as relaxed if no force is over 0.15 eV/Å. A learned potential proposes how the ions follow a strain or a field, and directions in which it slides are pinned. That can leave one cell's modulus a fifth too high. The moduli are Voigt's averages, an upper bound. Neighbours are counted within 0.4 Å of the sum of their covalent radii but not across four-membered rings, and their means are over the atoms other than hydrogen. The mean bond length averages each kind of bond's median, and leaves out bonds to hydrogen. The formation energy is from the elements' crystals and molecules, whose runs had their own cutoff and k-meshes, with no correction. The electrons' responses are plain r²SCAN's. The spectrum is of independent electrons on a finer mesh, with the empty bands raised by HSE06's shift. The index is at 633 nm, from ε∞ in a finite field, with that spectrum's dispersion. A defect's absorption can pull a cell's index below √ε∞.", "check_against_measurements": {"summary": "Against measurements on deposited films, at their measured densities, this method's mean error, and its root-mean-square error in a change, were: Young's modulus 15% high and 31% (9 cases, and 4 with no value); index 31% high and 76% (10 cases, and 7 with no value); dielectric constant κ 4% low and 23% (13 cases, and 1 with no value). Over amorphous materials of all sorts, they were 1% high and 2% for 50 bond lengths, and 1% high and 13% for 53 coordination numbers. The index did no better than predicting no change. No formation energy or thermal conductivity was compared.", "properties": {"Young's modulus": {"bar": "missed, with an error in a change of 31%, against a bar of 22% and 143% for predicting no change", "least_change_taken_as_resolved": "37%"}, "dielectric constant κ": {"bar": "missed, with an error in a change of 23%, against a bar of 15% and 40% for predicting no change", "least_change_taken_as_resolved": "27%"}, "mean bond length": {"bar": "missed, with an error in a change of 2.7% among films, against a bar of 2% and 22% for predicting no change", "least_change_taken_as_resolved": "4%"}, "mean coordination number": {"bar": "missed, with an error in a change of 13% (15% among films), against a bar of 10% and 69% for predicting no change", "least_change_taken_as_resolved": "17%"}}, "failed": {"refractive index": "an error in a change of 76%, against a bar of 3.5% and 18% for predicting no change"}}, "atoms_in_the_cell": {"H": 18, "N": 16, "Si": 80}, "density_g_per_cm3": 2.475, "youngs_modulus_gpa": 122.793, "mean_coordination": 3.844, "mean_bond_length_angstrom": 2.182, "formation_energy_ev_per_atom": -0.019, "pressure_gpa": 3.404, "bulk_modulus_gpa": 89.264, "shear_modulus_gpa": 48.316, "electronic_dielectric_constant": 12.801, "hse06_gap_between_levels_at_gamma_ev": 0.726, "failures": [], "structure_from_the_learned_potential": {"cubic_cell_side_angstrom": 11.864, "positions_angstrom": {"H": [[6.323, 9.028, 9.78], [10.348, 7.905, 10.328], [0.328, 3.009, 10.856], [3.534, 2.992, 2.26], [5.637, 6.077, 11.401], [3.156, 2.973, 10.363], [2.946, 3.688, 0.224], [2.151, 1.196, 10.561], [5.181, 2.045, 8.819], [1.964, 11.088, 6.819], [1.382, 4.958, 11.787], [1.932, 10.092, 0.843], [10.835, 5.699, 1.797], [10.274, 9.55, 11.374], [11.451, 2.426, 8.904], [10.046, 7.232, 7.399], [0.751, 9.866, 10.279], [2.728, 3.42, 5.953]], "N": [[1.169, 2.154, 1.438], [4.333, 1.427, 5.859], [6.12, 6.46, 8.985], [0.246, 9.965, 9.408], [11.554, 11.651, 0.205], [2.614, 2.033, 8.148], [7.83, 4.861, 10.801], [3.119, 6.848, 9.392], [0.998, 7.692, 11.261], [3.261, 9.444, 10.593], [7.824, 7.502, 11.161], [2.1, 6.089, 6.808], [0.432, 7.142, 8.761], [1.479, 4.574, 9.17], [4.234, 4.424, 8.603], [11.002, 5.432, 10.648]], "Si": [[11.514, 2.603, 4.26], [5.094, 5.959, 2.452], [4.786, 9.287, 1.85], [7.142, 6.73, 7.56], [8.34, 1.76, 8.145], [0.142, 11.624, 8.861], [3.319, 10.261, 0.279], [6.856, 9.104, 4.568], [8.689, 10.66, 1.885], [8.835, 10.023, 7.512], [2.736, 7.776, 10.821], [9.788, 4.069, 4.726], [3.466, 8.911, 5.458], [6.838, 6.252, 10.546], [6.647, 3.609, 11.229], [9.934, 7.759, 3.754], [6.809, 7.484, 2.837], [0.706, 5.823, 5.741], [3.772, 11.795, 2.887], [6.142, 0.259, 11.5], [11.704, 7.906, 5.125], [10.632, 2.363, 7.667], [1.763, 6.144, 8.503], [5.587, 10.702, 8.073], [3.538, 10.44, 9.162], [8.476, 5.94, 3.959], [2.785, 1.876, 6.455], [7.425, 3.807, 7.592], [4.304, 1.819, 4.13], [4.961, 10.378, 4.369], [6.684, 10.154, 0.785], [7.722, 3.089, 5.093], [7.44, 9.145, 10.758], [10.669, 0.344, 10.636], [8.242, 7.162, 0.968], [8.03, 1.005, 2.315], [11.303, 0.356, 6.697], [1.484, 11.329, 3.318], [0.204, 0.678, 1.617], [5.634, 3.447, 9.017], [2.417, 9.733, 7.285], [4.704, 5.479, 4.701], [10.432, 7.121, 1.617], [10.203, 1.578, 2.712], [10.825, 10.143, 0.755], [9.756, 2.445, 11.034], [10.089, 3.455, 1.285], [6.84, 8.971, 6.952], [9.375, 11.37, 5.715], [1.047, 0.935, 5.168], [9.465, 4.643, 10.153], [7.649, 0.986, 6.052], [7.775, 1.77, 0.131], [3.758, 7.324, 1.118], [0.334, 3.512, 2.252], [1.923, 7.389, 2.534], [7.024, 0.169, 9.354], [11.541, 7.064, 10.301], [5.446, 0.101, 6.12], [3.171, 3.837, 4.37], [10.764, 4.543, 6.72], [3.691, 6.734, 6.347], [1.438, 5.191, 3.513], [8.887, 10.727, 9.78], [2.825, 2.477, 1.042], [10.488, 8.587, 6.927], [9.064, 5.446, 8.022], [2.271, 0.633, 9.191], [6.408, 2.437, 3.281], [0.438, 8.245, 0.981], [6.812, 5.339, 5.621], [0.477, 8.793, 8.167], [8.949, 9.844, 3.994], [1.589, 9.057, 4.113], [4.047, 0.563, 0.599], [8.271, 4.945, 1.772], [6.113, 4.057, 1.617], [4.484, 6.163, 8.534], [2.843, 3.51, 9.051], [0.57, 4.442, 10.663]]}}, "structure_relaxed_by_dft": {"cubic_cell_side_angstrom": 11.864, "positions_angstrom": {"H": [[6.392, 9.071, 9.71], [10.301, 7.919, 10.289], [0.302, 3.021, 10.874], [3.59, 3.006, 2.263], [5.575, 6.065, 11.377], [3.077, 2.969, 10.384], [2.977, 3.729, 0.244], [2.188, 1.172, 10.576], [5.163, 2.028, 8.847], [1.862, 11.023, 6.817], [1.398, 4.973, 11.788], [1.893, 10.143, 0.834], [10.905, 5.703, 1.792], [10.273, 9.516, 11.414], [11.526, 2.411, 8.908], [10.046, 7.211, 7.417], [0.783, 9.88, 10.279], [2.683, 3.435, 5.951]], "N": [[1.21, 2.155, 1.442], [4.343, 1.45, 5.879], [6.104, 6.478, 8.969], [0.25, 9.977, 9.417], [11.541, 11.658, 0.204], [2.606, 2.029, 8.142], [7.8, 4.869, 10.806], [3.094, 6.867, 9.35], [0.982, 7.725, 11.246], [3.232, 9.464, 10.579], [7.788, 7.504, 11.175], [2.099, 6.076, 6.787], [0.416, 7.154, 8.761], [1.456, 4.582, 9.16], [4.231, 4.429, 8.659], [10.998, 5.445, 10.653]], "Si": [[11.573, 2.606, 4.3], [5.081, 5.958, 2.424], [4.723, 9.225, 1.825], [7.138, 6.749, 7.552], [8.338, 1.753, 8.155], [0.139, 11.641, 8.869], [3.293, 10.275, 0.286], [6.847, 9.13, 4.559], [8.641, 10.628, 1.898], [8.865, 10.041, 7.517], [2.72, 7.776, 10.793], [9.821, 4.057, 4.675], [3.498, 8.924, 5.454], [6.801, 6.259, 10.55], [6.641, 3.592, 11.249], [9.96, 7.742, 3.748], [6.8, 7.443, 2.898], [0.695, 5.805, 5.728], [3.8, 11.793, 2.887], [6.18, 0.263, 11.511], [11.725, 7.908, 5.13], [10.64, 2.366, 7.709], [1.731, 6.149, 8.48], [5.607, 10.714, 8.078], [3.538, 10.449, 9.146], [8.435, 5.972, 3.927], [2.785, 1.873, 6.442], [7.394, 3.79, 7.633], [4.311, 1.816, 4.134], [4.974, 10.433, 4.391], [6.642, 10.135, 0.782], [7.756, 3.057, 5.046], [7.451, 9.156, 10.759], [10.668, 0.377, 10.634], [8.218, 7.141, 0.986], [8.082, 0.986, 2.363], [11.299, 0.366, 6.699], [1.519, 11.309, 3.313], [0.224, 0.68, 1.624], [5.619, 3.431, 9.061], [2.424, 9.705, 7.281], [4.713, 5.448, 4.688], [10.428, 7.107, 1.604], [10.244, 1.626, 2.715], [10.812, 10.157, 0.78], [9.748, 2.475, 11.063], [10.107, 3.501, 1.306], [6.86, 8.987, 6.938], [9.38, 11.377, 5.698], [1.065, 0.905, 5.165], [9.442, 4.675, 10.172], [7.647, 0.989, 6.055], [7.791, 1.774, 0.184], [3.729, 7.268, 1.053], [0.355, 3.506, 2.266], [1.921, 7.385, 2.497], [7.064, 0.132, 9.367], [11.511, 7.09, 10.303], [5.454, 0.108, 6.131], [3.172, 3.825, 4.335], [10.728, 4.528, 6.704], [3.699, 6.723, 6.317], [1.434, 5.205, 3.469], [8.939, 10.699, 9.806], [2.863, 2.494, 1.041], [10.488, 8.566, 6.94], [9.041, 5.435, 8.024], [2.263, 0.628, 9.193], [6.411, 2.414, 3.266], [0.405, 8.264, 0.967], [6.84, 5.286, 5.631], [0.476, 8.803, 8.175], [8.969, 9.829, 4.004], [1.626, 9.041, 4.094], [4.068, 0.567, 0.588], [8.277, 4.948, 1.8], [6.139, 4.048, 1.631], [4.463, 6.164, 8.527], [2.818, 3.515, 9.056], [0.568, 4.457, 10.673]]}}, "run_times": ["melt and quenches on learned NEPs in LAMMPS, and an anneal on PET-MAD-S 1.6, 6 runs (113 to 114 atoms): 5,724 to 7,188 s each on 4 vCPUs (AMD EPYC).", "r²SCAN+rVV10 relaxation in VASP, 6 runs (113 to 114 atoms): 488 to 1,076 s each on 16 vCPUs (AMD EPYC, Intel Xeon).", "r²SCAN response to a field in VASP, with no result, 2 runs: 124 to 162 s each on 16 vCPUs (AMD EPYC).", "r²SCAN+rVV10 elastic constants in VASP, 6 runs (113 to 114 atoms): 1,328 to 3,976 s each on 16 vCPUs (AMD EPYC).", "HSE06 levels in VASP, 4 runs (113 to 114 atoms): 105 to 191 s each on 16 vCPUs (AMD EPYC).", "r²SCAN optical spectrum in VASP, 4 runs (113 to 114 atoms): 715 to 962 s each on 16 vCPUs (AMD EPYC).", "r²SCAN response to a field in VASP, 2 runs (113 to 114 atoms): 2,896 to 3,260 s each on 16 vCPUs (AMD EPYC).", "r²SCAN+rVV10 force constants in VASP, 2 runs (113 to 114 atoms): 621 to 831 s each on 16 vCPUs (AMD EPYC, Intel Xeon)."]}